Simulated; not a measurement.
{"formula": "Fe", "space_group": "Im-3m", "property": "the elastic constants, and the bulk, shear and Young's moduli", "method": {"name": "small strains, starting from the crystal as relaxed in PBEsol", "program": "our DFT code", "run_in": "PBEsol", "as_run": ["Our DFT code strained the relaxed crystal, in PBEsol."], "in_general": "The cell is strained slightly along each independent direction, its atoms are relaxed, and the elastic constants are read from the stresses, in the ground state's own method and magnetic order. The moduli are Hill's means for a dense polycrystal at 0 K. They say how a perfect crystal gives at first, and nothing of when it yields or breaks. Our DFT code, VASP or ABINIT gives the forces and stresses, and our own scripts fit the constants to them. Outside our DFT code they also relax the atoms, and they correct VASP's stress for its cutoff."}, "notes": ["Our DFT code strained the relaxed crystal, in PBEsol."], "structure": {"cell": {"a": 2.787}, "sites": [["Fe", "2a", 0, 0, 0]], "relaxed_in": "PBEsol", "starting_structure": "a measured one from the Crystallography Open Database"}, "values": {"bulk_modulus_in_GPa": 227, "shear_modulus_in_GPa": 107, "Young's_modulus_in_GPa": 277}, "notes_on_the_results": {"notes": ["Elastic constants in GPa (atoms relaxed under strains of about 2%): C₁₁ = 329, C₁₂ = 177, C₄₄ = 133.", "A polycrystal, by Hill's mean: bulk modulus 227 GPa, shear modulus 107 GPa, Young's modulus 277 GPa, Poisson's ratio 0.30."]}, "run_times": {"this_calculation": ["Our DFT code, PBEsol relaxation in a fixed cell for the elastic constants, 2 runs (1 atom, 34×34×34 k-mesh, spin-polarised, 1 step): 11 to 27 s each on 16 vCPUs (AMD EPYC).", "Our DFT code, PBEsol relaxation in a fixed cell for the elastic constants (1 atom, 34×34×34 k-mesh, spin-polarised, 1 step): 9 s on 4 vCPUs (Intel Xeon).", "Together these used 11 vCPU-minutes."]}}